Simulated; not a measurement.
{"formula": "ZrTi7N8", "space_group": "Fm-3m", "property": "dilute substitutional solute", "of": {"solute": "Si"}, "method": {"name": "r²SCAN supercell, relaxed in a fixed cell and corrected for its strain", "program": "dft", "known_error": "In pure non-magnetic metals, plain r²SCAN missed 22 measured heats of solution by 0.13 eV on average and up to 0.5, 32 changes of volume by 0.6 Å³ and up to 3.8, with transition metals' the worst, and 18 bindings with a vacancy by 0.07 eV and up to 0.2, and all three heats at saturation were 0.3 to 0.7 eV too high; no compound was checked."}, "notes": ["One atom of Si took the place of one of Zr or Ti or N in a supercell of 96 atoms that repeats every 10.5 Å, and the atoms were relaxed in the fixed cell. Each of five unlike sites was calculated.", "No site between the atoms was calculated. Each relaxation kept its starting symmetry, so a lower form with less would have been missed. Zero-point motion and the entropy of vibrations are left out.", "An element's sites are numbered in the order in which the structure lists them."], "caution": "Some of these results are doubtful; see the notes after them.", "structure": {"cell": {"a": 8.569}, "sites": [["Zr", "4a", 0, 0, 0], ["Ti", "4b", 0.5, 0.5, 0.5], ["Ti", "24d", 0, 0.25, 0.25], ["N", "8c", 0.25, 0.25, 0.25], ["N", "24e", 0.2561, 0, 0]], "relaxed_in": "r²SCAN", "starting_structure": "an ordered model of a disordered alloy, made by putting other elements into a structure from the Materials Project or the Crystallography Open Database and relaxing it with the learned potential PET-OMat"}, "values": {"replaces": "Zr", "heat_of_solution_from_its_element_eV": 0.57, "chemical_potential_of_the_replaced_atom_for_that_heat_from_its_element_eV": -2.88, "heat_of_solution_at_saturation_eV": 1.83, "change_of_volume_Å3_per_solute_atom": -8.0}, "ground_state": {"method": "r²SCAN", "program": "dft", "energy_above_hull_meV_per_atom": 33, "magnetic_order": "none"}, "notes_on_the_results": {"notes": ["Its heat of solution on Zr is 0.57 eV, counted from Si (space group Fd-3m). That is for the growth of the host that favours the solute most, with a chemical potential, counted from the element at 0 K, of −2.88 eV for Zr, in equilibrium with N₂ gas at 1000 K and 1 bar and solid TiN from the Materials Project. It would be 0.66 eV on Ti1, 1.21 eV on Ti2, 3.19 eV on N1 and 4.01 eV on N2, in the growth that favours each. So those differences aren't site preferences. In a growth in which the host is poorest in Zr, the Si prefers the site of Zr to that of Ti1 by 0.10 eV. In a growth in which the host is poorest in Ti, the Si prefers the site of Zr to that of Ti1 by 0.10 eV. In a growth in which the host is poorest in N, the Si prefers the site of Zr to that of Ti1 by 0.10 eV. At saturation the heat on Zr is 1.83 eV, with chemical potentials, counted from the elements at 0 K, of −0.17 eV for Si and −1.79 eV for Zr, in equilibrium with solid TiN from the Materials Project, solid Si₃N₄ from the Materials Project and solid ZrSi from the Materials Project. The higher that is, the less dissolves. The host lies 33 meV per atom above its competing phases, which set the chemical potentials. Its own atoms' are on average that much higher, and one element's may be several times that, which would shift the heats.", "Relaxing moves the nearest atoms: 6 N by 0.24 Å inwards on average. By the cell's stress and the host's bulk modulus, each atom of Si would shrink the crystal by 8.0 Å³, or 81% of a mean atom's volume. For the fixed cell's strain, 0.04 eV has been taken off its energy there. For so large a misfit, larger cells changed the heats by up to 0.2 eV in our tests. No moment was put on the solute."]}, "run_times": {"this_property": ["Choice of a supercell: 2 s on 16 vCPUs (AMD EPYC).", "r²SCAN single point, 3 runs (16 atoms, 1,080 k-points): 44 s to 2.0 min each on 4 vCPUs (Intel Xeon), summing to 3.6 min.", "r²SCAN single point, 10 runs (96 atoms): from 81 s (3×3×3 k-mesh, spin-polarised) to 5.5 min (180 k-points) on 16 vCPUs (AMD EPYC), summing to 28 min.", "r²SCAN relaxation in a fixed cell, 10 runs (96 atoms, 3×3×3 k-mesh): from 50 s (4 steps) to 2.6 min (6 steps) on 16 vCPUs (AMD EPYC), summing to 14 min.", "Together these used 12 vCPU-hours.", "Its runs, timed or not, include those on the perfect crystal, but not any shared ones behind its elements' energies and its competing phases."]}}